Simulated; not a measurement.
{"formula": "HgCd2Te3", "space_group": "Cmc2_1", "property": "point defect", "of": {"defect": "Cd vacancy"}, "method": {"name": "r²SCAN+rVV10 supercell at one k-point, searched from several starting structures in PBEsol, corrected for its size, and set against HSE06's band edges", "program": "VASP 6.6.1, with our DFT code for the band edges and the permittivity, and pydefect 0.10.1 for the correction"}, "notes": ["Charges from +4 to −2 were calculated, in a supercell of 48 atoms whose images lie 11.0 Å apart. There, at one mean-value k-point, away from Γ, VASP relaxed 38 defect structures with PBEsol, and then, with r²SCAN+rVV10, the best at each charge that the defect held. A relaxation stops, often at its first step in the second functional, once it is predicted to gain under 4 meV more in the first or 8 meV in the second, and that gain is counted. One that runs out of steps may have up to 50 meV left. The size correction (after Kumagai and Oba) uses a static permittivity of 12.5 to 13.5 by axis.", "At a charge of 0 or above, the vacancy's holes can bond the anions around it in many ways. So further starting structures brought those anions together, or moved one towards the empty site. The most promising new structures, if any, were also relaxed in r²SCAN+rVV10, and count where it finds them clearly lower. A still lower one isn't ruled out.", "The remaining notes are on the crystal's structure and ground state.", "The ground state's two gaps alone don't show whether spin–orbit coupling has inverted the bands.", "Without spin–orbit coupling, a narrow gap in r²SCAN+rVV10 of a compound of Sb, Te, Hg or Tl can be too wide as well as too narrow.", "With spin–orbit coupling a gap in r²SCAN+rVV10 is usually too narrow, unless the bands are inverted, so it needn't be nearer the real one than the gap without."], "caution": "Some of these results are doubtful; see the notes after them.", "structure": {"cell": {"a": 13.802, "b": 7.971, "c": 7.563}, "sites": [["Hg", "4a", 0, 0.1668, 0], ["Cd", "8b", 0.1669, 0.3333, 0.4988], ["Te", "4a", 0, 0.167, 0.374], ["Te", "8b", 0.1669, 0.3338, 0.8723]], "relaxed_in": "r²SCAN+rVV10", "starting_structure": "a calculated one from the Open Quantum Materials Database"}, "values": {"host_band_gap_eV": 1.06, "stable_charges": [0, -2], "further_charges_may_be_stable": true, "transition_levels": [{"charges": "0/-2", "above_valence_band_eV": 0.32, "below_conduction_band_eV": 0.75}], "formation_energy_with_fermi_level_at_valence_band_top_eV": {"+4": 2.22, "+3": 1.72, "+2": 1.47, "+1": 1.7, "0": 1.44, "-1": 1.85, "-2": 2.07}, "formation_energy_with_fermi_level_in_mid_gap_eV": 1.01, "growth_for_these_energies": {"favours_the_defect": "most", "chemical_potentials_from_elements_at_0_K_eV": {"Cd": -1.03}, "in_equilibrium_with": ["the phases into which the crystal would decompose, in its place", "elemental Te", "solid CdTe from the Materials Project"]}, "opposite_growth": {"chemical_potentials_from_elements_at_0_K_eV": {"Cd": -0.71}, "in_equilibrium_with": ["the phases into which the crystal would decompose, in its place", "elemental Hg", "solid CdTe from the Materials Project", "solid HgTe from the Materials Project"], "adds_to_formation_energy_eV": 0.32}, "capture_of_a_carrier": {"charge_before": 0, "captures": "electron", "zero_phonon_line_eV": 0.66, "relaxation_energy_eV": 1.33, "mean_phonon_energy_meV": 10, "huang_rhys_factor": 131.4, "classical_barrier_to_nonradiative_capture_eV": 0.09, "emission_peak_if_radiative_eV": null, "emission_width_at_300_K_eV": null}}, "ground_state": {"method": "r²SCAN+rVV10", "program": "our DFT code", "energy_above_hull_meV_per_atom": 8, "magnetic_order": "none"}, "notes_on_the_results": {"notes": ["Aligned by the mean electrostatic potential, HSE06's valence-band top lies 0.21 eV below r²SCAN+rVV10's, and its conduction-band bottom 0.20 eV above r²SCAN+rVV10's, whose gap is 0.65 eV with the supercell's settings. These values leave out spin–orbit coupling, which narrows the ground state's gap by 0.25 eV. Unless it is said below, a deep level stays put while those edges move, so its depth changes by that edge's shift.", "The level (0/−2) takes more than one electron at once, but there the charge −1 lies 0.09 eV higher, so near that a negative U isn't shown. No positive state was found to be stable in the gap (though the crossing (+2/0) lies only 0.01 eV inside the valence band).", "At a charge of −2, its 4 nearest Te (at first 2.82 Å away) move about 0.3 Å inwards. At a charge of 0, its 4 nearest Te (at first 2.82 Å away) move by 0.3 to 0.7 Å inwards, and two Te have formed a bond of 2.82 Å.", "At a charge of +2 it or the atoms near it can rearrange, but the best such structure that was found misses being stable by 0.02 eV where it comes nearest: one Te atom nearby moves 3.5 Å, into the empty site, and then has 3 Te at 2.93 Å.", "These energies put the crystal 8 meV per atom above its competing phases of other formulas, which is within the functional's error, so it is taken as level with them, which narrows the chemical potentials' range or fixes them.", "At a charge of 0 the defect can capture an electron from the conduction-band bottom, which frees 0.66 eV. The atoms then move, by 20.3 amu^½ Å in mass-weighted distance, and give 1.33 eV to phonons, which is more than that, so it gives off no light. Of that relaxation, 0.02 eV is the correction for the cell's size, mostly for the ions' polarisation beyond it. The motion and its forces are only those within the cell. By the forces that set off that motion, the phonons' mean energy is 10 meV, and so the Huang–Rhys factor is 131. The two states' parabolas cross 0.09 eV up, which is the classical barrier to capture without light. Any error in HSE06's gap passes into these energies. This capture is at the level (0/−1), 0.41 eV above the valence-band top and 0.66 eV below the conduction-band bottom. That isn't among the levels above, since the state at a charge of −1 misses being stable by 0.09 eV where it comes nearest. In that state, with one unpaired electron, its 4 nearest Te (at first 2.82 Å away) move about 0.3 Å inwards. Stiff modes rule the phonons' mean energy, so the Huang–Rhys factor is a lower bound. In our tests in GaN, this method's emission peaks were 0.15 to 0.9 eV too low.", "With the Fermi level less than 0.03 eV below the conduction-band bottom its energy is below zero, so it would form until it had pushed the Fermi level back.", "At a charge of +1, where it isn't stable, the last carriers may be the band's own, which only so small a cell holds near the defect. Only the nearest neighbours are listed, so longer bonds may be left out.", "Another form of this crystal is 4 meV per atom lower, so this one may be unstable to a distortion that this supercell can't hold."], "on_the_method": {"known_error": "This sort of defect wasn't checked systematically, but donors' levels deeper than 0.1 eV were 0.4 eV from measured ones on average, and anion vacancies' 0.6 eV; formation energies were 0.5 eV off for Schottky and Frenkel pairs, nearly all in halides, and a like calculation of neutral oxygen vacancies was 0.8 eV off."}}, "run_times": {"this_property": ["Our DFT code, r²SCAN single point, 2 runs (12 atoms): 16 s (3×3×3 k-mesh) and 32 s (90 k-points) on 4 vCPUs (AMD EPYC).", "Our DFT code, r²SCAN single point with band energies (12 atoms, 60 k-points, bands at 70 k-points): 29 s on 16 vCPUs (AMD EPYC).", "Our DFT code, r²SCAN single point with band energies (12 atoms, 60 k-points, bands at 4 k-points): 26 s on 4 vCPUs (AMD EPYC).", "Our DFT code, HSE06 single point (12 atoms, 36 k-points): 2.9 min on 16 vCPUs (AMD EPYC).", "Our DFT code, r²SCAN single point with band energies (12 atoms, 60 k-points, bands at 4 k-points): 28 s on 4 vCPUs (AMD EPYC).", "Our DFT code, r²SCAN DFPT Γ-point phonons, permittivity and Born charges with their ground state (12 atoms, 90 k-points, further k-points of its own for the field's response): 3.2 min on 16 vCPUs (AMD EPYC).", "pydefect, finite-size charge corrections, 35 runs: 2 to 3 s each on 4 vCPUs, summing to 75 s.", "Its runs, timed or not, include those on the perfect crystal, and any on an element, but not those behind its hull of competing phases."]}}